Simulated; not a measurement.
{"material": "amorphous Si₇₅Ca₂₅ oxynitride with 18% N", "nominal_atomic_percent": {"Ca": 9.6, "N": 11.09, "O": 50.53, "Si": 28.79}, "how_its_cells_were_made": "The learned potential PET-MAD-S 1.6 cooled 6 melts of about 102 atoms (starting temperature 3900 to 4500 K) at 85 to 99 K/ps, with its pressure corrected to DFT's, to 45% of their starting temperature, and then to 300 K in a few ps. VASP, in r²SCAN+rVV10 without spin, then relaxed each glass's atoms and volume at 0 K. Springs kept the hot anions from pairing. So fast a quench leaves more disorder than a real glass has, and the composition may really crystallise or unmix.", "cell": "Number 4 of 6. One cell's values scatter about the glass's.", "atoms_in_the_cell": {"Ca": 10, "N": 12, "O": 52, "Si": 30}, "structure": {"method": "A learned potential's quench, last relaxed in r²SCAN+rVV10 by our DFT code.", "cubic_cell_side_angstrom": 11.168, "positions_angstrom": {"Ca": [[0.29, 6.0, 5.11], [10.07, 2.84, 7.44], [3.17, 1.64, 2.94], [7.77, 8.47, 10.52], [2.7, 0.69, 10.39], [10.88, 10.93, 2.87], [6.6, 4.58, 8.2], [6.38, 1.42, 5.51], [5.25, 10.18, 1.86], [6.23, 0.75, 8.76]], "N": [[2.42, 7.7, 4.76], [8.77, 0.66, 3.79], [7.89, 7.9, 4.96], [6.49, 4.8, 3.5], [3.52, 8.28, 2.09], [0.88, 1.93, 3.63], [0.73, 2.79, 0.96], [5.35, 7.47, 3.98], [5.43, 8.77, 0.08], [7.33, 10.83, 1.58], [9.99, 7.16, 6.63], [4.64, 8.17, 8.62]], "O": [[1.08, 9.45, 1.14], [9.81, 3.12, 2.65], [1.74, 5.26, 11.1], [6.58, 10.01, 3.95], [7.7, 7.14, 2.48], [4.71, 5.44, 8.53], [9.93, 4.2, 10.85], [7.94, 1.35, 10.76], [5.45, 6.43, 1.54], [11.04, 5.65, 9.12], [3.38, 5.84, 3.18], [2.75, 10.21, 5.88], [9.24, 9.73, 6.88], [0.72, 10.43, 9.93], [0.22, 9.28, 5.3], [10.76, 0.44, 7.7], [10.28, 1.8, 9.88], [5.87, 2.9, 9.63], [0.83, 4.63, 3.02], [2.71, 3.65, 4.45], [3.84, 6.69, 10.76], [8.09, 5.39, 5.8], [6.85, 9.58, 8.64], [7.45, 2.44, 2.09], [2.32, 1.6, 5.89], [2.3, 6.55, 8.76], [0.51, 9.13, 7.77], [2.2, 0.2, 8.08], [5.29, 2.28, 3.42], [3.16, 11.01, 1.52], [4.56, 10.91, 9.7], [10.16, 6.9, 3.63], [5.56, 3.85, 1.08], [7.14, 7.19, 7.45], [9.07, 9.3, 3.02], [9.14, 10.65, 9.46], [8.6, 6.49, 10.11], [10.06, 0.18, 0.83], [2.86, 9.22, 10.41], [3.49, 2.83, 10.84], [0.39, 3.57, 5.9], [8.87, 4.36, 8.46], [5.53, 1.4, 0.59], [1.85, 10.05, 3.49], [1.26, 3.15, 9.85], [0.67, 7.65, 10.5], [5.74, 9.05, 6.24], [6.2, 3.6, 6.13], [8.11, 3.04, 4.63], [4.65, 0.72, 6.85], [2.9, 3.72, 1.79], [8.17, 1.02, 7.39]], "Si": [[8.85, 7.73, 3.52], [7.11, 1.15, 0.96], [9.17, 11.02, 7.83], [2.44, 9.62, 2.02], [1.44, 2.69, 5.06], [3.61, 7.38, 3.65], [2.1, 3.67, 0.19], [5.13, 2.87, 11.01], [3.91, 6.65, 9.09], [11.01, 3.01, 10.69], [2.47, 4.55, 3.11], [1.29, 9.09, 10.72], [6.35, 8.58, 4.83], [4.5, 9.32, 9.93], [9.51, 5.27, 9.63], [6.29, 6.43, 2.91], [6.09, 8.48, 7.75], [1.84, 9.22, 4.96], [1.17, 6.21, 9.87], [6.04, 3.42, 2.56], [8.36, 6.95, 6.31], [8.67, 2.23, 3.34], [7.14, 4.32, 5.06], [4.54, 7.51, 0.77], [0.26, 3.09, 2.57], [9.44, 0.62, 10.64], [0.76, 10.63, 8.29], [3.1, 0.41, 6.67], [10.53, 8.72, 6.63], [7.97, 10.53, 3.09]]}}, "density": {"method": "The volume that VASP's r²SCAN+rVV10 gave after the learned potential's quench.", "known_error": "It was 4% from the measured density (root mean square) in 45 oxide glasses and dense films.", "g_per_cm3": 2.67}, "thermal_conductivity": {"method": "Calculated by the harmonic theory of Allen and Feldman, in r²SCAN+rVV10 without spin, by our plane-wave PAW DFT code. That relaxed the cell's atoms again at its volume, to 0.003 eV/Å, and found its force constants by perturbation theory, at 500 eV and Γ. They were interpolated to 4×4×4 wavevectors, with the long-ranged forces of the Born charges. A mode's diffusivity sums its couplings to the others by the heat flux, and we gave that sum's delta function a Gaussian's standard deviation of 1.4 meV, which is four spacings of the lower half of the modes. The modes have Bose–Einstein statistics, and the structure is frozen at every temperature. Anharmonicity, the long free paths of sound waves, any electrons' heat and a film's interfaces are left out.", "known_error": "It usually reads low, and it failed its check on films. For about 55 bulk oxide glasses at room temperature, it gave a median 0.8 of the measured value, and 0.65 to 1.1 for eight in ten. About a quarter of those were measured as diffusivities, which we multiplied by our own heat capacities. For 19 oxide and nitride films the median was 0.8 too, but that range was 0.5 to 1.6, and it predicted the changes between one laboratory's films no better than assuming none. In–Zn and In–Ga–Zn oxides read 0.45 to 0.75, and no oxide of Hf or Zr could be checked. Other temperatures are nearly unchecked, and the cold values can be much lower still, as Si₃N₄'s was at 100 K.", "at_300_k_w_per_m_k": 0.817, "along_x_y_and_z_at_300_k_w_per_m_k": [0.844, 0.856, 0.751], "by_temperature_w_per_m_k": {"100 K": 0.404, "150 K": 0.564, "200 K": 0.675, "250 K": 0.756, "300 K": 0.817, "400 K": 0.901, "500 K": 0.954, "600 K": 0.989}}, "dielectric_response": {"method": "Perturbation theory in r²SCAN+rVV10 by our DFT code, on a shifted 2×2×2 mesh, with the ions' part from the harmonic modes at Γ. One soft mode can dominate that part in a cell.", "known_error": "These weren't themselves checked against measurements. In 356 oxide cells both constants were a median 2% above those of a method in VASP, whose static constant erred by about 25% against measured oxides. That one was 1.6 to 1.8 times too high for five of nine films with much La or Zr, and only 0.4 to 0.6 of the four highest measured constants, those of Nb₂O₅, SrTa₂O₆, LaLuO₃ and a bismuth borate.", "electronic_dielectric_constant": 2.71, "static_dielectric_constant": 7.87, "mean_born_charges_e": {"Ca": 2.37, "N": -2.07, "O": -1.78, "Si": 3.12}}, "run_times": ["r²SCAN+rVV10 relaxation, perturbation theory with a field and Allen–Feldman sums in our DFT code (104 atoms): 498 s on 16 vCPUs (AMD EPYC)."]}